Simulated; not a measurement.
{"formula": "Ti3W", "space_group": "Fm-3m", "property": "plasma frequency and Fermi velocity", "method": {"name": "r²SCAN", "program": "The DFT code and BoltzTraP2 26.3.1", "known_error": "In our tests on 28 metals, its plasma frequencies missed the measured ones by 13% in the median and were mostly too high, most of all in the magnets Fe and FeSn, at 1.7 and 2.6 times the measured."}, "notes": ["BoltzTraP2 interpolated the bands from 120 irreducible k-points. The sums over the Fermi surface are at 300 K, without spin–orbit coupling. The plasma frequency is Drude's, unscreened. All electrons are taken to have one mean free path λ, which isn't calculated. Correlations that make electrons heavier are left out.", "These are the figures of the magnetic order that is given, and can change much with that order.", "The remaining notes are on the crystal's structure and ground state.", "r²SCAN can give a metal moments that are too large, or that the real one lacks, and can choose the wrong order."], "structure": {"cell": {"a": 6.418}, "sites": [["Ti", "4a", 0, 0, 0], ["Ti", "8c", 0.25, 0.25, 0.25], ["W", "4b", 0.5, 0.5, 0.5]], "relaxed_in": "r²SCAN", "starting_structure": "an ordered model of a disordered alloy, made by putting other elements into a structure from the Materials Project or the Crystallography Open Database and relaxing it with the learned potential PET-OMat"}, "values": {"plasma_frequency_eV": 6.08, "rms_fermi_velocity_1e5_m_per_s": 4.1, "resistivity_times_mean_free_path_1e-16_ohm_m2": 5.87, "spin_polarisation_of_current_percent": 39}, "ground_state": {"method": "r²SCAN", "program": "dft", "energy_above_hull_meV_per_atom": 81, "magnetic_order": "ferromagnetic"}, "notes_on_the_results": {"notes": ["The mean plasma frequency is 5.08 eV for the majority spin and 3.34 eV for the minority spin, which add in squares. In these sums the two spins have 0.78 and 0.61 states per eV and atom, with root-mean-square velocities of 4.57 and 3.41 × 10⁵ m/s. With one relaxation time, the current's spin polarisation is 39%, in favour of the majority spin.", "The remaining notes are on the crystal's structure and ground state.", "Another structure of this formula, one from Alexandria in space group P2_1/m, lies 12 meV per atom below the crystal."]}, "run_times": {"this_property": ["r²SCAN single point with band energies, 2 runs (4 atoms, 15×15×15 k-mesh, spin-polarised): 12 s (bands at 47 k-points) and 13 s (bands at 120 k-points) on 4 vCPUs (AMD EPYC).", "r²SCAN single point with band energies (4 atoms, 15×15×15 k-mesh, bands at 320 k-points, spin-polarised): 8 s on 16 vCPUs (AMD EPYC).", "BoltzTraP2, band interpolation and Boltzmann transport, 2 runs (4 atoms): 11 s (9 bands, 47 irreducible k-points) and 11 s (11 bands, 120 irreducible k-points) on 4 vCPUs (AMD EPYC).", "Together these used 5.3 vCPU-minutes."]}}